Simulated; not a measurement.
{"step": "Al(C2H5)3Cl* + RuCl3* → Al(C2H5)2Cl* + Ru(C2H5)Cl3*", "face": "RuAl(100)", "about": "Part of a network of reactions for the thermal atomic layer deposition of RuAl on itself. The slab was cut from the crystal at rev-vdW-DF2's lattice (a = 2.993 Å), and is 8.8 Å thick, with its lowest 57% of atoms held and Al outermost. In rev-vdW-DF2 it had the lowest surface energy of 8 endings of 5 low-index faces that aren't polar, each in its smallest cell, at chemical potentials midway between those of the film's equilibria with its two neighbouring solids. In rev-vdW-DF2's tests of this slab with Cl, CO and an adatom, a finer k-mesh than the energies' moved an energy of adsorption by up to 0.02 eV (0.9%), a wider cell (where the site was the same) by 0.02 eV (0.9%), and more held layers by 0.02 eV (1.2%), where the percentages are of those energies' mean size.", "method": "Plane-wave PAW DFT in our DFT code. rev-vdW-DF2 made the structures and vibrations, from starts that learned potentials proposed, and r²SCAN+rVV10, optB88-vdW and RPBE are single points on those structures. optB88-vdW is close kin to rev-vdW-DF2, so their agreement shows little, and RPBE has no dispersion, so it binds large fragments too weakly. A star marks what is adsorbed. Each fragment is alone in its cell on a clean face, where a film that grows is crowded and rough. Energies are electronic, with no zero-point energy unless they say so. The slab is Al72Ru54, with its lowest 72 atoms held, in a cell of 1.61 nm² by 30 Å, with a dipole correction. Its k-mesh is 2×2 shifted for structures and 3×3 for energies, which are extrapolated from a Gaussian smearing of 0.2 eV. Each energy had a search for lower electronic states. rev-vdW-DF2's also tested for a magnet, and the other methods have spin only where it found one. Wavenumbers are with the slab held still, so by the reduced mass the stretch of a bond to one of its atoms is too low, by up to about half where that atom is much the lighter. Reactants and products are each at their lowest found, and apart, from runs that aren't among those timed here. Atoms count as bonded within 1.22 times the sum of their covalent radii plus 0.1 Å, and hollows of different stacking aren't told apart.", "search": "The learned potential PET-MAD began 36 scans and 80 guesses with the bonds half made, and refined the lowest, which it also tried at 24 other places. Another learned potential climbed from 32 copies of the lowest tops. DFT tried 2 of the lowest paths, and a lower one may exist. Moves between sites and conformers are taken to be faster than the step. One calculator jumped between all these structures, which is the likely cause of any warning on its trajectory's energy.", "known_errors": ["Against 15 barriers of small molecules on Ru, Rh, Ir and NiAl, derived from measurements (three are those of functionals that match molecular beams, one of them RPBE), the mean absolute error was 0.41 eV (46% of the mean size) in rev-vdW-DF2, 0.50 (55%) in r²SCAN+rVV10, 0.35 (39%) in optB88-vdW and 0.16 (18%) in RPBE. On average rev-vdW-DF2 put the 7 from the gas 0.56 eV (77%) too low, the 5 splittings on the surface 0.29 eV (31%) too low and the 3 recombinations 0.28 eV (22%) too high. In rev-vdW-DF2, 29 differences between them of over 0.2 eV (0.87 on average) were 58% off, and 86% had the right sign. So rev-vdW-DF2 missed our pass mark (0.2 eV and 25%, with differences under 50% off and 85% right in sign). RPBE met it. Trends between faces are barely tested. No measured case had a halogen, a precursor or a large ligand, or was on Mo or a silicide.", "In all 26 whole reactions that were checked against tabulated enthalpies (of metal halides, carbonyls and RuO₄), all four methods put the way from the gaseous precursor to the film too far uphill, by a mean 1.6 to 1.9 eV a molecule (47% to 57% of the mean size). Their spread doesn't show this error, and how it's shared among the steps is unknown.", "A random 162 steps were searched again on PET-MAD alone, about three times as hard and from another seed. In rev-vdW-DF2 its top was over 0.1 eV lower (about 14% of a typical barrier) in 24, and that much higher in 11. Only 10 of the lower ones were converged saddles that lead to the products, and those were at most 0.5 eV lower.", "As a test of the program alone, VASP made r²SCAN+rVV10 single points on the same structures for 1099 steps of smaller fragments without spin. Its barriers differed from our DFT code's by a mean 0.004 eV (0.6% of their mean size), and by at most 0.03."], "outcome": "On the lowest proposed path DFT couldn't converge this step's saddle, so the barrier is only an estimate, which may be too high or too low. The top is no stationary point: DFT relaxed it with its reacting coordinates held where PET-MAD's path was highest, and with springs on any other bond within the adsorbate that was about to part. ", "reaction_energy_eV": {"rev-vdW-DF2": -1.0, "r²SCAN+rVV10": -1.36, "optB88-vdW": -0.8, "RPBE": -0.42, "range": "0.94 eV, 105% of their mean size (0.56 eV without RPBE)", "signs": "agree"}, "in_rev-vdW-DF2": {"apart": {"Al(C2H5)3Cl*": "C to 1 Al; Cl to 1 Al", "RuCl3*": "Ru to 4 Al and 1 Ru; Cl to 1 Al (×3)", "Al(C2H5)2Cl*": "Al to 4 Al and 1 Ru; C to 1 Al; Cl to 1 Al", "Ru(C2H5)Cl3*": "Ru to 4 Al; C to 1 Al; Cl to 1 Al (×3)"}, "at_the_top": {"bonds_to_the_slab_Å": {"Al1–Ru(s)": [2.53], "Al1–Al(s)": [2.56, 2.6, 2.81, 2.95], "C2–Al(s)": [2.4], "C9–Al(s)": [2.25], "C16–Al(s)": [2.46], "Cl23–Al(s)": [2.57], "Ru24–Al(s)": [2.51, 2.54], "Cl25–Al(s)": [2.3], "Cl26–Al(s)": [2.35], "Cl27–Al(s)": [2.46]}, "own_bonds_Å": {"C2–C5": 1.51, "Al1–C9": 2.19, "C9–C12": 1.54, "Al1–C16": 2.07, "C16–C19": 1.54, "Al1–Cl23": 2.3, "C2–Ru24": 2.54, "Ru24–Cl25": 2.47, "Ru24–Cl26": 2.44, "Ru24–Cl27": 2.39}, "bader_charge_e": -3.15, "bader_charges_e": {"Al1": 2.09, "C2": -0.53, "C5": 0.04, "C9": -0.79, "C12": 0.03, "C16": -0.76, "C19": 0.04, "Cl23": -0.86, "Ru24": -0.16, "Cl25": -0.73, "Cl26": -0.73, "Cl27": -0.68}, "work_function_eV": {"clean": 3.39, "with_it": 3.93}, "d_band_centre_of_the_bonded_atoms_when_clean_eV": -1.23, "largest_move_of_a_slab_atom_Å": 0.39, "wavenumbers_cm-1": "449i 50 70 73 80 85 94 101 121 130 132 138 139 148 154 162 167 170 174 177 195 199 204 215 222 231 232 243 244 287 292 295 302 373 385 463 481 539 618 691 851 919 929 939 948 964 984 1004 1018 1139 1183 1190 1254 1261 1316 1351 1356 1360 1369 1376 1419 1430 1435 1439 1442 1456 2728 2822 2849 2909 2918 2933 2941 2944 2948 2973 2984 2985 3015 3016 3087"}}, "notes": ["Whatever has over nine atoms other than H is in a wider cell than the rest. Each energy is taken against its own cell's clean slab."], "doubts": ["Some of these results are doubtful; see the notes after them."], "notes_on_the_results": {"doubts": ["Al(C2H5)3Cl* has a pose 0.18 eV lower in rev-vdW-DF2 that counts as broken, though its Al–C distance is only 2.81 Å, so its energy depends on where a bond is taken to end.", "RuCl3* is 0.34 eV higher in rev-vdW-DF2 in the lowest pose found with no bond past the usual limit."]}, "run_times": ["a search for a fragment's poses with the learned potential PET-MAD (149 atoms): 1,273 s on 16 vCPUs (Intel Xeon).", "a search for a step's saddles with the learned potential PET-MAD (153 atoms): 7,537 s on 16 vCPUs (Intel Xeon).", "rev-vdW-DF2 search for a saddle and its ends in our DFT code, with the learned potential PET-MAD choosing the steps (153 atoms): 11,475 s on 16 vCPUs (Intel Xeon).", "rev-vdW-DF2 relaxation of a slab in our DFT code (126 atoms): 84 s on 16 vCPUs (AMD EPYC).", "rev-vdW-DF2 single point on a slab in our DFT code, with a search for lower electronic states, 2 runs (126 atoms): 59 to 556 s each on 16 vCPUs (AMD EPYC).", "r²SCAN+rVV10 single point on a slab in our DFT code, with a search for lower electronic states, 2 runs (126 to 153 atoms): 273 to 317 s each on 16 vCPUs (AMD EPYC).", "optB88-vdW single point on a slab in our DFT code, with a search for lower electronic states, 2 runs (126 to 153 atoms): 100 to 154 s each on 16 vCPUs (AMD EPYC).", "RPBE single point on a slab in our DFT code, with a search for lower electronic states, 2 runs (126 to 153 atoms): 68 to 183 s each on 16 vCPUs (AMD EPYC, Intel Xeon).", "searches for saddles and their ends with a learned potential, and not DFT (153 atoms): 42 s on one shared H100.", "a run of our DFT code that needed more memory (153 atoms): 678 s on 16 vCPUs (AMD EPYC).", "rev-vdW-DF2 single point on a slab in our DFT code, with a search for lower electronic states (153 atoms): 242 s on 32 vCPUs (AMD EPYC).", "rev-vdW-DF2 force constants of an adsorbate by finite differences in our DFT code, 5 runs (153 atoms): 823 to 1,642 s each on 16 vCPUs (AMD EPYC)."]}